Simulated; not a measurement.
{"formula": "Cr2Ni5Rh2", "space_group": "C2/m", "property": "Bader charges", "method": {"name": "r²SCAN, with Bader's analysis of the density", "program": "our DFT code", "known_error": "In our tests on over 100 crystals, our DFT code's and VASP's mean charges of an element differed by 0.01 e in the median, and by about 0.3 e at most, in perchlorates, where our DFT code's match a calculation with all the electrons."}, "notes": ["Sites are numbered by element in the order of the structure's list, and are given only where an element's atoms differ by 0.05 e or more.", "A Bader charge is not an oxidation state: in a salt it's usually smaller, and in an alloy it also counts how the atoms share the space.", "Our own script averages the atoms' charges, and gives any maximum of the density on a bond between two like atoms of a non-metal or metalloid to those atoms.", "Electrons between the atoms, as in an electride, count as an atom's unless the density has a maximum there.", "The remaining notes are on the crystal's structure and ground state.", "r²SCAN puts the magnetic metals Cr, Fe and Co too low in energy beside many of their compounds, so one that has been made can seem unstable, most of all where that element is among its competing phases.", "r²SCAN can give a metal moments that are too large, or that the real one lacks, and can choose the wrong order."], "structure": {"cell": {"a": 10.868, "b": 3.58, "c": 5.735, "beta": 108.2}, "sites": [["Cr", "4i", 0.4414, 0, 0.67], ["Ni", "2a", 0, 0, 0], ["Ni", "4i", 0.2185, 0, 0.3294], ["Ni", "4i", 0.3325, 0, 0.9949], ["Rh", "4i", 0.1137, 0, 0.6732]], "relaxed_in": "r²SCAN", "starting_structure": "a calculated one from the Alexandria database"}, "values": {"mean_charges_e": {"Cr": 0.88, "Ni": -0.13, "Rh": -0.57}, "charges_of_unlike_sites_e": {"Ni1": -0.22, "Ni2": -0.14, "Ni3": -0.07}, "mean_basin_volumes_Å3": {"Cr": 9.7, "Ni": 11.2, "Rh": 15.2}}, "ground_state": {"method": "r²SCAN", "program": "our DFT code", "energy_above_hull_meV_per_atom": 86, "magnetic_order": "antiferromagnetic"}, "run_times": {"this_property": ["Our DFT code, r²SCAN single point with Bader charges (18 atoms, 512 k-points, spin-polarised): 3.5 min on 16 vCPUs (AMD EPYC)."]}}